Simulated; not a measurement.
{"formula": "NaBa6", "space_group": "P-1", "property": "relaxed structure and formation energy", "method": {"name": "r²SCAN", "program": "dft", "known_error": "On alloys and other crystals with few anions or none in our tests, it missed measured formation enthalpies by 0.05 eV per atom and volumes by 1.5% on average. Its competing phases and elements may have used any of our builds. Put on one zero, their energies agreed within 0.13 meV per atom in nine of ten, but about one magnetic run in fifty ended in another state."}, "notes": ["A learned potential took the relaxation's first steps, and DFT finished it. No distortion of lower symmetry was looked for, except any that an order of spins or orbitals brings, so the crystal may be unstable against one.", "The hull is built from a list of measured and predicted phases of these elements, in the same method. Most of those were relaxed by a learned potential and then loosely by DFT, which in a few left the potential's cell as it was.", "The states at the Fermi level are averaged over about 0.1 eV.", "A label such as Ba1 counts that element's sites, in the structure's order.", "The formation energy is relative to bcc Na and bcc Ba."], "caution": "Some of these results are doubtful; see the notes after them.", "structure": {"cell": {"a": 4.442, "b": 10.719, "c": 10.868, "alpha": 116.4, "beta": 100.96, "gamma": 95.59}, "sites": [["Na", "1a", 0, 0, 0], ["Ba", "2i", 0.1534, 0.5804, 0.8563], ["Ba", "2i", 0.2301, 0.1348, 0.7233], ["Ba", "2i", 0.4849, 0.7187, 0.5628]], "relaxed_in": "r²SCAN", "before_relaxation": {"source": "a calculated one from the Alexandria database", "space_group": "R-3", "cell": {"a": 18.4, "c": 4.342}, "sites": [["Na", "3a", 0, 0, 0], ["Ba", "18f", 0.0455, 0.2345, 0.683]]}}, "values": {"formation_energy_eV_per_atom": 0.0, "energy_above_hull_meV_per_atom": 20, "cohesive_energy_eV_per_atom": 1.9, "band_gap_eV": 0.0, "states_at_fermi_level_per_eV_per_atom": 0.82, "unenhanced_sommerfeld_coefficient_mJ_per_K2_per_mol_of_atoms": 1.94, "density_g_per_cm3": 3.16, "volume_Å3_per_atom": 63.6, "magnetic_order": "ferromagnetic", "kind_of_order_is_decided_in_this_method": false, "net_moment_μB_per_formula_unit": 0.73, "dimensions_of_bonding": 3, "is_polar": false, "nearest_neighbours_Å": {"Na–Ba": 4.11, "Ba–Ba": 4.29}, "neighbours": {"Na": "6 Ba (2 at 4.11, 2 at 4.23 and 2 at 4.32 Å)", "Ba1": "1 Na at 4.23 Å and 11 Ba at 4.35 to 4.97 Å", "Ba2": "1 Na at 4.11 Å and 10 Ba at 4.32 to 4.97 Å [1 more Na at 4.87 Å]", "Ba3": "11 Ba at 4.29 to 4.94 Å and 1 Na at 4.32 Å"}, "lowest_mixture_of_other_formulas": [{"formula": "NaBa5", "space_group": "Cmmm", "share_of_atoms": 0.857, "formation_energy_eV_per_atom": -0.023, "structure_is_from": "Alexandria"}, {"formula": "Ba", "share_of_atoms": 0.143}], "energy_above_that_mixture_meV_per_atom": 20}, "notes_on_the_results": {"notes": ["The crystal's relaxation began in space group R-3 with 7 atoms in the primitive cell, and didn't keep that symmetry.", "No other structure of this formula was found to lie lower.", "The magnetic order is undecided, since a rougher run with opposed spins, which are slight within the atomic spheres, ended near or below parallel spins and wasn't followed up. DFT often gives a metal weak moments that the real one lacks, so this one's may not be real."]}, "run_times": {"relaxation_and_ground_state": ["The learned potential PET-MAD, first guess at the structure, which DFT may not use (7 atoms): 18 s on 4 vCPUs (AMD EPYC).", "r²SCAN single point, 9 runs: from 6 s (7 atoms, 80 k-points, light settings) to 6.7 min (7 atoms, 80 k-points, spin-polarised, light settings) on 4 vCPUs, summing to 16 min.", "r²SCAN relaxation, 3 runs (7 atoms): from 59 s (256 k-points, 6 steps) to 16 min (80 k-points, spin-polarised, 9 steps) on 4 vCPUs (Intel Xeon), summing to 20 min.", "r²SCAN relaxation, 2 runs (spin-polarised): 54 s (14 atoms, 128 k-points, 5 steps) and 2.2 min (7 atoms, 256 k-points, 4 steps) on 16 vCPUs (AMD EPYC).", "r²SCAN single point with band energies (7 atoms, 256 k-points, bands at 304 k-points, spin-polarised): 97 s on 16 vCPUs (AMD EPYC).", "Together these used 3.7 vCPU-hours."]}}